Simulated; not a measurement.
{"material": "amorphous SiO₂/largely crystalline HfO₂ with an oxide layer of Ce, at 10.9×10¹⁴ cations/cm²", "family": "thinner and thicker dipole layers between amorphous silica and largely crystalline hafnia", "design": {"dopant": "Ce", "codopant": null, "share": 50, "cations": 12}, "added_cations_1e14_per_cm2": {"Ce": 10.88}, "method": "Learned potentials made this structure. NEP89 quenched the two films, and PET-MAD relaxed them, and then, with every mass set to 25 u, melted the middle of the stack at 5000 K, held it at 3200 K for 4.5 ps, cooled it to 1400 K in 9 ps and then to 100 K, and relaxed it. r²SCAN at 500 eV (PAW, Γ point, dipole correction) then relaxed it for up to 12 steps, towards 0.12 eV/Å. Atoms tagged 0 stayed where the potentials put them, and those tagged 2 moved as one body. The undoped stacks' and crystalline oxides' values were calculated beforehand in the DFT code, with the same PAW files. A threshold shift is the vacuum step of a blank, which is the same stack with a layer of HfO₂, less this stack's. The blank's layer has as many cations as this one. What HSE06 adds to the blank is taken from a blank with eight. No cell was tested for whether bonds still join the silica to the hafnia.", "check_against_measurements": "At this dose the method failed its check. With La, Al and Y, mean shifts from the blank were 0.37 V off, where predicting no shift gives 0.29, though the three came out in the measured order. From the stack with no layer, which wasn't the check's zero, they were 0.20 V off. The measured values were interpolated or scaled from other doses, and the other elements and quantities are unchecked at this one. No measured shift was compared for Ce.", "limits": "There is no silicon channel, gate metal or fixed charge, and the layer was put at the interface by hand. The potentials have no explicit long-range electrostatics. PET-MAD's energies favour large dipoles more than r²SCAN's do, so it probably exaggerates differences between layers. The slab's free faces can set its gap. The melt's height is fixed by an assumed volume for each oxide, which the added thickness mostly repeats.", "note": "This is one small glass. Its step scatters from glass to glass by 0.6 to 1.2 V, depending on the layer, so only the mean of many is a prediction. A state's shares are as the DFT code divides it among the atoms, and another division would give other shares.", "zero_of_the_shifts": "The blank only adds HfO₂ to HfO₂, which should shift nothing, yet its vacuum step lies 0.41 ± 0.05 V from that of the stack with no layer, for an unknown cause. So the zero of these shifts is unsure by about that much, and those from the blank were mostly more negative than the measured ones.", "threshold_shift_of_all_cells_V": {"mean": -0.742, "standard_error": 0.063, "cells": 125, "mean_from_the_stack_with_no_layer": -0.341}, "r2SCAN": {"vacuum_step_hafnia_less_silica_eV": -0.969, "slab_gap_eV": 1.305, "highest_filled_state_shares": {"O": 0.95, "Si": 0.0, "Hf": 0.05, "Ce": 0.0}, "lowest_empty_state_shares": {"O": 0.04, "Si": 0.0, "Hf": 0.0, "Ce": 0.96}, "threshold_shift_V": -0.043, "largest_force_left_eV_per_angstrom": 0.102, "dopants": {"Ce": {"effective_coordination_number": 5.13, "oxygen_bond_angstrom": 2.226, "share_of_its_oxygens_on_Si": 0.32, "share_of_its_oxygens_on_Hf": 0.35}}, "Si_O_Si_bridges": 42, "oxygens_on_one_Si": 12, "O_O_bonds": 0}, "structure_from_the_learned_potentials": {"cell_angstrom": [10.5, 10.5, 31.0], "elements": "O O Si O O O O O O Si Si O Si Si Si O O O Si O O O Si O O O Si Si O O Si O O O Si O Si O O Si O O O O O Si O Si O Si Si O O Si Si Si O O O O O Si O O O O Si Si O O O O Hf O O Hf Hf O O Hf O O O Hf O O O O O O O O O Hf O O O Hf Hf O O Hf O Hf O O Hf O Hf O Hf O O O Hf O Hf Hf O O O O O Hf Hf O Hf Hf Hf Hf O O O O O O Hf O O O O Hf O O O Ce O O O Ce O Ce O O O O O Ce O Ce O O O Ce O Ce O O O Ce Ce O O Ce O Ce O O Ce O", "tags": "011110111000001011111011111000010110111000100010011000110110111011010101211221211111222112112222112221111222212121111222221121121111112211222222111111111111111111111111111111111111", "positions_angstrom": [[4.499, 5.243, 8.05], [2.007, 2.562, 9.661], [3.616, 4.459, 12.249], [3.932, 3.915, 16.074], [0.041, 9.848, 16.304], [5.368, 9.921, 7.88], [3.488, 5.842, 13.127], [0.8, 9.762, 13.354], [0.606, 7.08, 13.261], [0.792, 3.009, 8.701], [7.914, 2.068, 6.427], [8.447, 5.785, 8.56], [2.76, 0.124, 5.686], [0.438, 2.083, 5.916], [7.714, 6.358, 12.739], [2.792, 8.955, 5.273], [9.261, 3.378, 12.123], [8.323, 6.204, 11.24], [1.534, 8.365, 13.025], [7.047, 9.696, 11.645], [10.029, 4.751, 14.479], [0.823, 3.657, 5.532], [3.432, 8.412, 10.721], [6.002, 0.96, 9.902], [8.765, 7.021, 13.756], [8.389, 1.347, 10.707], [2.123, 2.26, 11.243], [3.788, 9.513, 8.074], [1.086, 4.467, 7.982], [6.609, 2.054, 5.421], [2.963, 7.455, 6.104], [3.741, 7.003, 10.01], [4.731, 3.863, 5.796], [3.434, 1.412, 11.656], [4.638, 5.725, 9.613], [4.02, 1.155, 5.268], [2.994, 6.601, 14.53], [7.224, 4.948, 13.373], [4.549, 8.858, 11.779], [8.201, 5.135, 7.103], [9.337, 1.757, 5.673], [6.716, 5.608, 6.534], [1.742, 5.832, 15.207], [8.079, 3.522, 7.131], [2.84, 0.066, 7.305], [6.01, 0.874, 8.296], [6.184, 6.13, 9.802], [5.057, 2.26, 5.954], [9.622, 5.495, 6.333], [8.814, 2.907, 10.656], [6.958, 0.788, 11.223], [3.342, 8.028, 7.581], [1.396, 0.926, 5.226], [5.08, 5.308, 6.521], [0.691, 0.915, 13.276], [7.652, 5.49, 9.949], [7.493, 1.018, 7.617], [2.192, 3.727, 12.003], [0.821, 1.412, 11.727], [1.676, 6.366, 6.12], [4.277, 4.644, 10.773], [5.956, 8.88, 12.557], [9.956, 3.115, 9.555], [4.261, 6.503, 5.723], [3.373, 9.576, 9.622], [7.584, 3.884, 10.183], [0.707, 5.04, 6.47], [10.187, 6.364, 14.429], [0.707, 1.94, 7.498], [2.027, 8.345, 11.5], [5.08, 1.998, 7.567], [5.659, 9.675, 13.928], [9.151, 4.763, 24.235], [5.616, 10.272, 22.076], [5.667, 7.583, 21.814], [3.9, 2.176, 25.34], [7.4, 2.177, 25.342], [2.385, 6.748, 17.902], [5.649, 6.125, 25.715], [2.226, 9.064, 20.374], [2.173, 10.292, 22.058], [0.456, 2.524, 19.886], [7.368, 2.534, 20.029], [9.136, 9.017, 20.374], [0.396, 8.899, 23.959], [9.152, 3.321, 25.764], [3.899, 8.899, 23.956], [9.652, 1.037, 13.787], [9.181, 7.573, 21.803], [3.904, 6.177, 23.757], [5.513, 3.658, 18.354], [9.989, 7.157, 15.85], [7.394, 8.898, 23.957], [9.144, 10.011, 24.242], [7.398, 6.179, 23.757], [9.145, 0.877, 25.715], [2.16, 7.585, 21.897], [0.441, 6.451, 21.619], [5.647, 10.015, 24.245], [7.404, 3.648, 23.949], [2.149, 3.318, 25.758], [0.381, 1.234, 21.649], [5.655, 5.046, 22.114], [5.693, 3.751, 20.454], [9.133, 5.052, 22.07], [0.4, 6.179, 23.755], [5.652, 4.765, 24.234], [5.648, 0.88, 25.721], [0.396, 7.422, 25.345], [9.143, 10.297, 22.112], [3.898, 7.423, 25.345], [3.951, 10.359, 20.079], [9.144, 8.567, 25.769], [3.989, 5.128, 20.136], [9.162, 3.833, 20.297], [6.282, 5.712, 16.893], [7.406, 6.411, 21.664], [0.398, 2.176, 25.339], [2.148, 6.123, 25.711], [3.902, 3.647, 23.947], [2.148, 0.876, 25.712], [0.396, 0.928, 23.756], [4.259, 6.633, 15.53], [7.406, 1.129, 21.622], [7.394, 7.423, 25.346], [2.18, 5.046, 22.046], [2.11, 3.805, 20.326], [2.148, 10.01, 24.24], [5.631, 9.002, 20.291], [3.902, 6.49, 21.662], [7.391, 10.2, 20.207], [4.435, 0.964, 15.577], [9.164, 2.328, 21.757], [3.874, 7.827, 20.062], [3.906, 0.928, 23.758], [2.148, 8.566, 25.768], [3.91, 1.161, 21.639], [0.397, 5.06, 20.15], [7.395, 0.929, 23.759], [0.4, 3.648, 23.945], [5.645, 8.57, 25.774], [2.152, 4.762, 24.234], [9.148, 6.125, 25.713], [5.65, 3.323, 25.76], [5.852, 0.937, 17.819], [0.727, 7.945, 17.533], [7.358, 5.091, 20.147], [7.405, 7.71, 20.028], [8.857, 3.934, 18.278], [4.034, 2.145, 17.739], [7.376, 8.344, 15.992], [4.428, 1.265, 13.529], [9.171, 8.479, 18.319], [5.661, 2.29, 21.878], [0.518, 7.833, 20.008], [3.889, 2.551, 20.066], [7.648, 0.448, 15.721], [1.394, 3.508, 15.702], [1.882, 9.538, 18.326], [7.591, 2.446, 17.624], [6.486, 1.593, 12.542], [0.319, 10.367, 20.169], [2.721, 8.165, 14.124], [5.801, 9.803, 16.327], [2.522, 3.983, 18.271], [7.555, 7.09, 17.828], [5.797, 8.494, 18.161], [10.16, 2.595, 16.147], [6.944, 3.234, 15.461], [5.57, 4.844, 14.932], [0.381, 0.917, 17.97], [8.914, 0.932, 18.294], [1.808, 1.726, 14.123], [8.563, 3.005, 14.054], [2.125, 2.324, 21.812], [8.985, 9.523, 15.012], [6.424, 7.348, 12.762], [4.529, 3.552, 13.251], [4.023, 5.611, 17.86], [2.08, 1.744, 16.954]]}, "structure_after_r2SCAN": {"cell_angstrom": [10.5, 10.5, 31.0], "elements": "O O Si O O O O O O Si Si O Si Si Si O O O Si O O O Si O O O Si Si O O Si O O O Si O Si O O Si O O O O O Si O Si O Si Si O O Si Si Si O O O O O Si O O O O Si Si O O O O Hf O O Hf Hf O O Hf O O O Hf O O O O O O O O O Hf O O O Hf Hf O O Hf O Hf O O Hf O Hf O Hf O O O Hf O Hf Hf O O O O O Hf Hf O Hf Hf Hf Hf O O O O O O Hf O O O O Hf O O O Ce O O O Ce O Ce O O O O O Ce O Ce O O O Ce O Ce O O O Ce Ce O O Ce O Ce O O Ce O", "tags": "011110111000001011111011111000010110111000100010011000110110111011010101211221211111222112112222112221111222212121111222221121121111112211222222111111111111111111111111111111111111", "positions_angstrom": [[4.499, 5.243, 8.05], [2.023, 2.577, 9.65], [3.632, 4.454, 12.212], [4.09, 3.966, 16.174], [0.139, 9.993, 16.375], [5.368, 9.921, 7.88], [3.506, 5.917, 12.926], [0.743, 9.678, 13.324], [0.594, 6.974, 13.138], [0.792, 3.009, 8.701], [7.914, 2.068, 6.427], [8.447, 5.785, 8.56], [2.76, 0.124, 5.686], [0.438, 2.083, 5.916], [7.701, 6.412, 12.718], [2.792, 8.955, 5.273], [9.369, 3.404, 12.148], [8.332, 6.283, 11.23], [1.497, 8.291, 12.954], [6.994, 9.749, 11.669], [10.024, 4.855, 14.52], [0.823, 3.657, 5.532], [3.431, 8.391, 10.708], [6.012, 0.996, 9.9], [8.726, 7.109, 13.762], [8.386, 1.384, 10.786], [2.16, 2.236, 11.218], [3.788, 9.513, 8.074], [1.086, 4.467, 7.982], [6.609, 2.054, 5.421], [2.963, 7.455, 6.104], [3.748, 6.976, 10.017], [4.731, 3.863, 5.796], [3.484, 1.41, 11.64], [4.645, 5.702, 9.61], [4.02, 1.155, 5.268], [3.105, 6.575, 14.394], [7.27, 4.983, 13.348], [4.507, 8.844, 11.808], [8.201, 5.135, 7.103], [9.337, 1.757, 5.673], [6.716, 5.608, 6.534], [2.011, 5.624, 15.096], [8.079, 3.522, 7.131], [2.84, 0.066, 7.305], [6.01, 0.874, 8.296], [6.186, 6.115, 9.822], [5.057, 2.26, 5.954], [9.622, 5.495, 6.333], [8.852, 2.932, 10.698], [6.932, 0.838, 11.239], [3.342, 8.028, 7.581], [1.396, 0.926, 5.226], [5.08, 5.308, 6.521], [0.709, 0.833, 13.209], [7.668, 5.514, 9.958], [7.493, 1.018, 7.617], [2.207, 3.684, 12.025], [0.879, 1.331, 11.672], [1.676, 6.366, 6.12], [4.289, 4.57, 10.729], [5.914, 8.914, 12.572], [9.96, 3.09, 9.56], [4.261, 6.503, 5.723], [3.394, 9.568, 9.624], [7.625, 3.918, 10.252], [0.707, 5.04, 6.47], [10.136, 6.452, 14.356], [0.707, 1.94, 7.498], [1.998, 8.346, 11.44], [5.08, 1.998, 7.567], [5.612, 9.709, 13.947], [9.253, 4.989, 24.275], [5.715, 10.496, 22.111], [5.747, 7.805, 21.866], [4.002, 2.402, 25.381], [7.502, 2.403, 25.383], [2.652, 7.192, 17.476], [5.751, 6.351, 25.756], [2.326, 9.282, 20.428], [2.263, 10.522, 22.089], [0.571, 2.718, 19.935], [7.489, 2.755, 20.087], [9.208, 9.23, 20.414], [0.498, 9.125, 23.999], [9.254, 3.547, 25.805], [4.001, 9.125, 23.996], [9.686, 1.022, 13.729], [9.293, 7.789, 21.823], [4.005, 6.403, 23.797], [5.638, 3.791, 18.391], [10.268, 7.338, 15.712], [7.496, 9.124, 23.998], [9.246, 10.237, 24.282], [7.499, 6.405, 23.797], [9.247, 1.103, 25.755], [2.259, 7.815, 21.96], [0.551, 6.674, 21.665], [5.749, 10.241, 24.286], [7.506, 3.874, 23.989], [2.25, 3.544, 25.799], [0.485, 1.436, 21.699], [5.772, 5.264, 22.137], [5.784, 3.967, 20.482], [9.212, 5.268, 22.097], [0.502, 6.405, 23.796], [5.754, 4.991, 24.274], [5.75, 1.106, 25.762], [0.498, 7.648, 25.386], [9.234, 10.511, 22.145], [4.0, 7.649, 25.385], [4.05, 10.58, 20.12], [9.246, 8.793, 25.81], [4.122, 5.355, 20.146], [9.279, 4.035, 20.357], [6.292, 5.873, 16.956], [7.499, 6.613, 21.708], [0.5, 2.402, 25.379], [2.249, 6.349, 25.752], [4.004, 3.873, 23.987], [2.25, 1.102, 25.752], [0.498, 1.154, 23.796], [4.42, 6.658, 15.323], [7.507, 1.345, 21.671], [7.496, 7.649, 25.386], [2.297, 5.273, 22.072], [2.212, 4.016, 20.387], [2.249, 10.236, 24.28], [5.71, 9.219, 20.36], [3.998, 6.704, 21.698], [7.48, 10.42, 20.246], [4.446, 1.051, 15.629], [9.276, 2.543, 21.808], [3.944, 8.036, 20.094], [4.007, 1.154, 23.798], [2.249, 8.792, 25.808], [4.004, 1.386, 21.684], [0.496, 5.269, 20.205], [7.497, 1.155, 23.799], [0.502, 3.874, 23.985], [5.747, 8.796, 25.814], [2.253, 4.988, 24.274], [9.25, 6.351, 25.754], [5.752, 3.549, 25.8], [5.947, 1.118, 17.807], [0.831, 8.139, 17.6], [7.456, 5.331, 20.132], [7.475, 7.939, 20.107], [9.023, 4.099, 18.317], [4.132, 2.309, 17.766], [7.508, 8.458, 16.078], [4.42, 1.291, 13.548], [9.257, 8.563, 18.373], [5.752, 2.513, 21.903], [0.668, 8.012, 20.021], [3.964, 2.766, 20.093], [7.683, 0.538, 15.625], [1.426, 3.524, 15.515], [1.958, 9.801, 18.384], [7.68, 2.65, 17.699], [6.437, 1.654, 12.547], [0.382, 10.563, 20.21], [2.66, 8.113, 14.079], [5.906, 9.95, 16.343], [2.586, 4.284, 18.331], [7.568, 7.218, 17.966], [5.882, 8.662, 18.21], [10.11, 2.657, 15.965], [7.069, 3.329, 15.521], [5.676, 4.873, 14.96], [0.465, 1.08, 18.042], [8.98, 1.058, 18.264], [1.839, 1.609, 14.078], [8.647, 3.007, 14.079], [2.226, 2.551, 21.874], [9.096, 9.591, 15.07], [6.411, 7.389, 12.769], [4.486, 3.603, 13.316], [4.055, 5.766, 17.827], [2.092, 2.061, 16.995]]}, "run_times": ["melt and quench of 2 cells with the learned potential PET-MAD, 64 runs (180 atoms): 2,544 to 5,465 s each on 4 vCPUs (AMD EPYC, Intel Xeon).", "r²SCAN relaxation, 127 runs (180 atoms): 558 to 12,392 s each on 16 vCPUs (AMD EPYC, Intel Xeon).", "HSE06 single point, 4 runs (180 atoms): 775 to 987 s each on 16 vCPUs (AMD EPYC, Intel Xeon)."]}